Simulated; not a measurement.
{"formula": "Ga2VO4", "space_group": "Imma", "property": "magnetic moments under pressure", "method": {"name": "r²SCAN+U (U = 1 eV on V), from cells of slightly less and more volume with the shape and atoms relaxed, at 0 K", "program": "dft", "known_error": "In our tests of r²SCAN on three strongly magnetic metals, the net moment's fall with pressure was within 12% of the measured one in two of them, but three times too small in YFe₂, and in 29 crystals whose d ln m/d ln V was 1 or more, another meta-GGA found no magnetic order in half, and typically differed by a factor of two in the rest."}, "notes": ["The remaining notes are on the crystal's structure and ground state.", "r²SCAN+U can choose the wrong magnetic order, or give one to a crystal that really has none."], "caution": "The crystal's structure or ground state is in some doubt; see the notes after the results.", "structure": {"cell": {"a": 5.754, "b": 6.038, "c": 8.413}, "sites": [["Ga", "4a", 0, 0, 0], ["Ga", "4e", 0, 0.25, 0.6357], ["V", "4c", 0.25, 0.25, 0.25], ["O", "8h", 0, -0.002, 0.2333], ["O", "8i", 0.2359, 0.25, 0.9992]], "relaxed_in": "r²SCAN+U (U = 1 eV on V)", "starting_structure": "a calculated one from the Alexandria database"}, "values": {"log_moment_slope_with_log_volume": 0.16, "hydrostatic_bulk_modulus_GPa": 198}, "ground_state": {"method": "r²SCAN+U", "program": "dft", "energy_above_hull_meV_per_atom": 49, "magnetic_order": "antiferromagnetic"}, "notes_on_the_results": {"notes": ["With 2% less and more volume (steps of 0.02 in ln V), and the shape and atoms relaxed, in the same magnetic order, the pressure changes by +4.15 and −3.79 GPa, which is a bulk modulus of 198 GPa. Each 1% of volume changes a by 0.45%, b by 0.31% and c by 0.25%.", "The integral of the spin density's size, which is 0.41 μB per atom, changes by −0.36% when squeezed and by +0.29% when stretched, so d ln m/d ln V is 0.16.", "The remaining notes are on the crystal's structure and ground state.", "The crystal comes out as a metal with its U, which suits insulators: a U favours moments, and an order of charges or orbitals that would open a gap can be missed."]}, "run_times": {"this_property": ["r²SCAN+U relaxation in a fixed cell, 7 runs (28 atoms, 288 k-points, spin-polarised): from 53 s (1 step) to 2.5 min (4 steps) on 16 vCPUs (AMD EPYC), summing to 11 min."]}}